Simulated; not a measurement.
{"formula": "La2ZnTi3O10", "space_group": "I-4m2", "property": "second-order optical susceptibility", "method": {"name": "r²SCAN perturbation theory to third order, for the electrons at low frequency with the ions held", "program": "The DFT code, with our own scripts for the figures over directions", "known_error": "In our tests on 17 crystals with gaps over 1.5 eV in r²SCAN, a main entry was typically 15% from the one measured with infrared light and at worst 3 times it, in NaNO₂, and small entries were far rougher."}, "notes": ["The response has local fields but no excitons, and keeps r²SCAN's own gap, which is about 2.7 eV on its k-mesh, though a mesh can miss the band edges.", "d is half of χ⁽²⁾, in Voigt's notation with x, y and z along a, b and c. Symmetry, and Kleinman's at low frequency, gives the entries that aren't listed, and all change sign in the inverted crystal.", "A powder's d is Kurtz and Perry's root mean square over orientations, which ignores phase matching. The largest d is a size, without its sign.", "Miller's ratio is the powder's d over the cube of the mean linear susceptibility.", "r²SCAN can make the gap of an oxide of Zn far too narrow and the electrons' response too large, as in our tests it made ZnO's d₃₃ three times what Zu et al. (arXiv:2304.14532) measured.", "The remaining notes are on the crystal's structure and ground state.", "The gap in r²SCAN is typically 20 to 30% too narrow, by our tests."], "structure": {"cell": {"a": 3.822, "c": 26.933}, "sites": [["La", "4e", 0, 0, 0.4196], ["Zn", "2c", 0, 0.5, 0.25], ["Ti", "2a", 0, 0, 0], ["Ti", "4e", 0, 0, 0.1574], ["O", "4e", 0, 0, 0.0719], ["O", "4e", 0, 0, 0.2236], ["O", "4f", 0, 0.5, 0.0008], ["O", "4f", 0, 0.5, 0.1435], ["O", "4f", 0, 0.5, 0.6401]], "relaxed_in": "r²SCAN", "starting_structure": "a calculated one from the Materials Project"}, "values": {"powder_d_pm_per_V": 0.33, "largest_d_with_pump_and_harmonic_polarised_alike_pm_per_V": 0.46, "light_polarised_for_that_d": "at θ = 55° from z and φ = 0° from x", "d_pm_per_V": {"d31": 0.4}, "refractive_indices_for_light_polarised": {"across c": 2.322, "along c": 2.248}, "miller_ratio_pm_per_V": 0.004}, "ground_state": {"method": "r²SCAN", "program": "dft", "energy_above_hull_meV_per_atom": 45, "magnetic_order": "none"}, "run_times": {"this_property": ["r²SCAN DFPT Raman tensors and χ⁽²⁾ with their ground state (16 atoms, 49 k-points, further k-points of its own for the field's response): 1.7 min on 16 vCPUs (AMD EPYC)."]}}